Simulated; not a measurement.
{"formula": "SiS2", "space_group": "P2_1/c", "property": "lattice thermal conductivity", "of": {"temperature_K": 600}, "method": {"name": "the phonons' Boltzmann equation with three-phonon, four-phonon and isotope scattering, and wave-like tunnelling between branches, on forces from r²SCAN", "program": "The DFT code, phono3py 4.13 and FourPhonon 1.3, with our own scripts for the force constants", "known_error": "In our test of r²SCAN near 300 K on 44 crystals that are bonded in three dimensions, it lay typically 13% above single crystals' measured values and 50% above polycrystals', and one in ten was off by a factor of 2."}, "notes": ["The conductivity is a mean over directions, for the perfect lattice as it is at 0 K, whether or not that survives to this temperature.", "The force constants were fitted to the forces in 70 randomly displaced supercells, with Born charges found by perturbation theory with r²SCAN.", "The strongest bonds set the cubic forces' share, which says little of a loosely held atom.", "The carriers' medians are weighted by the heat that each mode carries, and that of the free path needn't be the product of the other two. These medians follow whichever modes still carry the heat, so more scattering can raise them.", "Branches are counted from the lowest at each wavevector.", "The phonons' mesh has 147 wavevectors, and a listed mode's share of the heat is that of all its equivalent wavevectors together. The modes nearest Γ also stand for the longer waves that the mesh misses, so their shares, and those of the lowest frequencies, depend on the mesh. The four-phonon rates are sampled at random, so the lifetime and share of a mode that is scattered mostly that way can be far off.", "Tunnelling between branches is in the conductivity, and is left out of the shares of the heat and of the medians.", "The grains' walls are taken to scatter every phonon. The values by axis within one grain have the bulk crystal's tunnelling.", "An element's sites are numbered in the order in which the structure lists them.", "Wavevectors q are in the reciprocal axes of the conventional cell.", "The remaining notes are on the crystal's structure and ground state.", "The gap in r²SCAN is typically 20 to 30% too narrow, by our tests."], "caution": "The crystal's structure or ground state is in some doubt; see the notes after the results.", "values": {"conductivity_W_per_m_K": 1.7, "conductivity_by_axis_W_per_m_K": {"a": 1.7, "b": 2.0, "c": 1.5}, "principal_conductivities_W_per_m_K": [1.2, 1.9, 2.0], "isotopically_pure_conductivity_W_per_m_K": 1.7, "conductivity_in_100_nm_grains_W_per_m_K": 1.4, "conductivity_by_axis_within_one_100_nm_grain_W_per_m_K": {"a": 1.4, "b": 1.7, "c": 1.3}, "frequency_below_which_heat_is_carried_in_100_nm_grains_cm-1": {"50%": 49, "90%": 195}, "percent_of_heat_by_the_lowest_three_branches_in_100_nm_grains": 49, "lattice_thermal_diffusivity_mm2_per_s": 1.0, "isochoric_heat_capacity_MJ_per_m3_K": 1.72, "heat_carriers": {"median_free_path_nm": 18, "median_speed_km_per_s": 2.3, "median_lifetime_ps": 7.3, "percent_of_heat_capacity_that_carries_half_the_heat": 0.84}, "frequency_below_which_heat_is_carried_cm-1": {"50%": 44, "90%": 174}, "percent_of_heat_by_frequency_cm-1": {"0 to 25": 18, "25 to 50": 41, "50 to 75": 14, "75 to 100": 6, "100 to 125": 4, "125 to 150": 4, "150 to 175": 3, "175 to 200": 2, "200 to 225": 2, "225 to 250": 1, "over 250": 4}, "percent_of_heat_by_branch": {"1": 21, "2": 19, "3": 17, "4": 4, "5": 8, "6": 3, "7 to 108": 28}, "modes_that_carry_the_most_heat": [{"branch": 3, "at": "q = (0, 1/7, 0)", "equivalent_wavevectors": 2, "frequency_cm-1": 27, "speed_km_per_s": 4.0, "lifetime_ps": 27, "percent_of_heat": 3.5}, {"branch": 3, "at": "q = (1/7, 0, 0)", "equivalent_wavevectors": 2, "frequency_cm-1": 27, "speed_km_per_s": 3.9, "lifetime_ps": 23, "percent_of_heat": 3.1}, {"branch": 3, "at": "q = (0, 0, 1/3)", "equivalent_wavevectors": 2, "frequency_cm-1": 29, "speed_km_per_s": 4.2, "lifetime_ps": 12, "percent_of_heat": 2.4}, {"branch": 2, "at": "q = (1/7, 0, 0)", "equivalent_wavevectors": 2, "frequency_cm-1": 20, "speed_km_per_s": 3.0, "lifetime_ps": 32, "percent_of_heat": 2.4}, {"branch": 2, "at": "q = (0, 1/7, 0)", "equivalent_wavevectors": 2, "frequency_cm-1": 22, "speed_km_per_s": 3.4, "lifetime_ps": 24, "percent_of_heat": 2.3}, {"branch": 5, "at": "q = (0, 1/7, 1/3)", "equivalent_wavevectors": 4, "frequency_cm-1": 46, "speed_km_per_s": 4.3, "lifetime_ps": 7.5, "percent_of_heat": 2.3}, {"branch": 2, "at": "q = (0, 1/7, 1/3)", "equivalent_wavevectors": 4, "frequency_cm-1": 29, "speed_km_per_s": 2.8, "lifetime_ps": 14, "percent_of_heat": 1.9}, {"branch": 1, "at": "q = (1/7, 0, 0)", "equivalent_wavevectors": 2, "frequency_cm-1": 18, "speed_km_per_s": 3.0, "lifetime_ps": 24, "percent_of_heat": 1.8}], "heat_capacity_weighted_anharmonic_linewidth_percent_of_frequency": 1.7, "cubic_forces_at_classical_thermal_displacements_percent_of_harmonic": 20, "four_phonon_percent_of_heat_carrying_phonons_scattering": 17, "tunnelling_percent_of_conductivity": 19}, "structure": {"cell": {"a": 7.39, "b": 7.52, "c": 15.081, "beta": 101.89}, "sites": [["Si", "4e", 0.0591, 0.1406, 0.3365], ["Si", "4e", 0.1966, 0.1294, 0.6645], ["Si", "4e", 0.3653, 0.1295, 0.0009], ["S", "4e", 0.0863, 0.611, 0.9036], ["S", "4e", 0.0894, 0.1276, 0.921], ["S", "4e", 0.2242, 0.6228, 0.2308], ["S", "4e", 0.2554, 0.1409, 0.2495], ["S", "4e", 0.4054, 0.1372, 0.5843], ["S", "4e", 0.4143, 0.6184, 0.5713]], "relaxed_in": "r²SCAN", "starting_structure": "a calculated one from the Materials Project"}, "ground_state": {"method": "r²SCAN", "program": "dft", "energy_above_hull_meV_per_atom": 18, "magnetic_order": "none"}, "notes_on_the_results": {"notes": ["The direction of the lowest principal value lies 32° from the normal to a and b.", "The conductivity would be 19% higher without four-phonon scattering, and unchanged in the relaxation-time approximation.", "Our own correction for the longest sound waves, which phono3py's mesh samples poorly, gives 13% of the conductivity.", "Tunnelling isn't calculated again for the mean values without four-phonon scattering, with one isotope of each element and in grains, but is held at 0.33 W/(m K).", "By the fitted force constants, the lowest optical mode at Γ is 50 cm⁻¹, with 73% of its kinetic energy on S (18% on S6 and 17% on S5) and 27% on Si (15% on Si3); and the lowest mode of the waves that double the cell, at q = (0, 0, 1/2), is 29 cm⁻¹, with 71% of its kinetic energy on S (12% on S5 and 12% on S4) and 29% on Si. Under 40 cm⁻¹ the fit can be off by tens of cm⁻¹, and can hide a weak instability.", "A separate calculation of its harmonic spectrum, by frozen waves, found no imaginary mode at its own wavevectors.", "The remaining notes are on the crystal's structure and ground state.", "The crystal lies 18 meV per atom above another structure of this formula, one built by analogy with a form of GeS₂, in space group P2_1/c too, whose strongest bonds, judged by their lengths, form layers.", "Another structure of this formula, a measured one (COD 1010272) in space group Ibam, whose strongest bonds, judged by their lengths, form chains, lies 16 meV per atom below the crystal."]}, "run_times": {"this_property": ["Drawing of randomly displaced supercells: 4 s on 4 vCPUs (Intel Xeon).", "r²SCAN single point, 74 runs: from 10 s (108 atoms, 2 k-points) to 91 s (180 atoms, 2×2×2 k-mesh) on 16 vCPUs (AMD EPYC), summing to 32 min.", "r²SCAN DFPT permittivity and Born charges with their ground state (36 atoms, 12 k-points, further k-points of its own for the field's response): 52 s on 16 vCPUs (AMD EPYC).", "phono3py and FourPhonon, phonon Boltzmann transport with three-phonon scattering and randomly sampled four-phonon processes, after a fit of force constants to given forces (36 atoms, 147 three-phonon q-points): 12 min on 16 vCPUs (Intel Xeon).", "Together these used 12 vCPU-hours."]}}